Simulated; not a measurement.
{"formula": "Zr5FeSb2", "space_group": "I4/mcm", "property": "electric field gradients and quadrupole couplings", "method": {"name": "r²SCAN", "program": "dft", "known_error": "In our tests on 74 crystals, none a known magnet or with a U, 83 quadrupole couplings lay typically 10% from the measured ones, but small ones can be far off, and in four salts with nearly degenerate d orbitals Fe's Mössbauer splittings were mostly 1.6 to 3 times too large."}, "notes": ["The gradients are for atoms at rest. Vzz is the tensor's principal value of largest size. A coupling is the size of eQVzz/h, for the isotope's tabulated quadrupole moment Q (Stone, IAEA, INDC(NDS)-0833, 2021). A site's number counts its element's sites in the structure's order.", "Spin–orbit coupling is left out, which can move the gradients at and beside Sb. In our tests it moved some heavy elements' by next to nothing, and Bi's in Bi₂Se₃ by over half.", "The gradients are those of the magnetic state, whose order, uneven filling of the orbitals or slight distortion can give a site a gradient or an asymmetry that the structure's symmetry forbids. Where it makes a site's atoms differ, the largest is given. An NQR line leaves out the hyperfine field of that order, which would split it.", "The remaining notes are on the crystal's structure and ground state.", "r²SCAN puts the magnetic metals Cr, Fe and Co too low in energy beside many of their compounds, so one that has been made can seem unstable, most of all where that element is among its competing phases.", "r²SCAN can give a metal moments that are too large, or that the real one lacks, and can choose the wrong order."], "caution": "Some of these results are doubtful; see the notes after them.", "structure": {"cell": {"a": 11.107, "c": 5.522}, "sites": [["Zr", "4b", 0, 0.5, 0.25], ["Zr", "16k", 0.0747, 0.2076, 0], ["Fe", "4a", 0, 0, 0.25], ["Sb", "8h", 0.1633, 0.6633, 0]], "relaxed_in": "r²SCAN", "starting_structure": "a guess, made by putting other elements into a structure that a learned potential had relaxed, and scaling its cell"}, "values": {"sites": {"Zr1": {"Vzz_1e21_V_per_m2": 6.32, "asymmetry": 0.0, "isotope": "91Zr", "quadrupole_coupling_size_MHz": 26.9, "highest_NQR_line_MHz": 8.06}, "Zr2": {"Vzz_1e21_V_per_m2": 3.82, "asymmetry": 0.97, "isotope": "91Zr", "quadrupole_coupling_size_MHz": 16.2, "highest_NQR_line_MHz": 4.32}, "Fe": {"Vzz_1e21_V_per_m2": 1.8, "asymmetry": 0.0}, "Sb": {"Vzz_1e21_V_per_m2": 12.5, "asymmetry": 0.97, "Vzz_axis": "along c", "isotope": "121Sb", "quadrupole_coupling_size_MHz": 164, "highest_NQR_line_MHz": 43.6}}}, "ground_state": {"method": "r²SCAN", "program": "dft", "energy_above_hull_meV_per_atom": 25, "magnetic_order": "ferromagnetic"}, "notes_on_the_results": {"notes": ["By Löwdin's projections, Sb's p orbital along the axis of Vzz holds 1.24 electrons, and the two across it 1.27 each on average. These counts move charge from anions to cations, so they compare only between sites with like neighbours, and to about 0.03 electron. In our tests an imbalance of under 0.2 electron followed the gradient poorly.", "At Zr1, Zr2 and Fe, a coarser mesh of k-points may change the gradient by up to a quarter, or by 0.04 × 10²¹ V/m² where it is small.", "Where the asymmetry is near 1, Vzz's sign and axis say little."]}, "run_times": {"this_property": ["r²SCAN single point with electric field gradients, 2 runs (16 atoms, spin-polarised): 36 s (320 k-points) and 47 s (648 k-points) on 16 vCPUs (AMD EPYC).", "r²SCAN single point (16 atoms, 320 k-points, spin-polarised): 78 s on 16 vCPUs (Intel Xeon).", "Together these used 43 vCPU-minutes."]}}